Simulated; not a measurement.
{"formula": "Y3Ag5Zn6", "space_group": "Immm", "property": "optical response and colour of a metal", "method": {"name": "r²SCAN", "program": "dft", "known_error": "In our tests on 21 metals, its reflectance near 633 nm missed the measured one by 4 percentage points in the median, but by 19 to 28 in copper, TiN and AuAl₂, and in an earlier test by 38 in VN."}, "notes": ["The spectrum is that of independent particles, without local fields or spin–orbit coupling. The free electrons' damping isn't calculated, but taken as 0.1 eV. The transitions between bands are smeared by 0.1 eV, and their lifetimes, which would smooth peaks and dips, are left out.", "A reflectance is a flat surface's at normal incidence, and the colour is that of its mirror reflection in daylight. They and ε are means over polarisations. The film is free-standing and has that mean ε, and the sunlight is AM1.5G. The sphere is far smaller than the wavelength, and a value for a range is a mean over photon energy.", "r²SCAN puts the filled d bands of Ag too high, so any transitions from them begin too low, in a true metal by some tenths of an eV.", "The lowest plasmon is taken as the first energy at which ε₁ rises through zero with an ε₂ under 2, or under 5 if that zero is sharp. The strongest peak of energy loss can lie far higher. Over 8 eV ε₁ often grazes zero, so the plasmon can be many eV wide, and another zero could have counted. Its energy hasn't been tested against measurement."], "values": {"unscreened_plasma_energy_of_free_electrons_eV": 4.12, "least_unscreened_plasma_energy_over_polarisations_eV": 3.29, "polarisation_of_plasmon_and_onset": "along a", "lowest_plasmon_eV": 11.62, "interband_onset_eV": null, "reflectance_percent": {"450 nm": 58, "550 nm": 64, "633 nm": 69, "650 nm": 71}, "permittivity_at_633_nm": {"ε1": -12, "ε2": 13}, "interband_ε2": {"0.5 eV": 109, "0.75 eV": 59, "1 eV": 47, "1.25 eV": 35, "1.5 eV": 23, "2 eV": 13, "3 eV": 6.9, "5 eV": 7.4}, "plasmonic_quality_−ε1/ε2_at_633_nm": 0.91, "colour_CIELAB": {"L*": 84, "a*": 2, "b*": 6, "C*": 6}, "sunlight_absorbed_by_an_opaque_piece_percent": 30, "daylight_through_a_10_nm_film_percent": 33, "width_of_hyperbolic_range_eV": 0.0, "absorption_of_a_small_sphere_in_water_um2_per_um3": {"400 to 700 nm": 25, "700 to 1350 nm": 3.6}, "mean_interband_ε2_from_800_to_2500_nm": 50}, "structure": {"cell": {"a": 4.347, "b": 9.379, "c": 12.972}, "sites": [["Y", "2a", 0, 0, 0], ["Y", "4i", 0, 0, 0.3026], ["Ag", "2d", 0.5, 0, 0.5], ["Ag", "8l", 0, 0.3529, 0.3313], ["Zn", "4h", 0, 0.195, 0.5], ["Zn", "8l", 0, 0.2854, 0.1263]], "relaxed_in": "r²SCAN", "starting_structure": "a calculated one from the Alexandria database"}, "ground_state": {"method": "r²SCAN", "program": "dft", "energy_above_hull_meV_per_atom": 60, "magnetic_order": "none"}, "notes_on_the_results": {"notes": ["The free electrons' plasma energy is 4.12 eV (4.9 along a, 3.3 along b and 4.0 along c). The plasmon is given for light polarised along a, where the crystal conducts best. That polarisation's ε₁ first rises through zero at 3.28 eV, but with an ε₂ of 5.3 that is too damped to count as a plasmon. The lowest zero that is sharp, or has little loss, is the plasmon at 11.62 eV.", "For light polarised along a, the ε₂ of the transitions between bands is already over 1 at 0.3 eV, the lowest energy that is looked at, so no onset is given. A clear window, in which it stays under 1 just above the plasmon, is looked for only where the plasmon lies under 5 eV.", "At 633 nm, depending on the polarisation, it reflects 68% along a, 73% along b and 66% along c, a contrast of 8 points by the unrounded values.", "The absorption of a small sphere of it in water has no strong, clear peak between 0.5 and 5 eV, but rises to 65 μm² per μm³ by 5 eV. The sphere's plasmon needs ε₁ near −3.5 and a small ε₂.", "From 4.31 eV to 4.77 eV, ε₁ is negative for one polarisation and positive for another, and that is the widest of several such stretches. But to count as hyperbolic it has to be larger in size than ε₂ in both, and no such range is 0.05 eV wide. Within that stretch it comes nearest at 4.56 eV, where ε is −0.54 + 7.8i along a, 0.34 + 5.5i along b and −1.0 + 6.8i along c."]}, "run_times": {"this_property": ["r²SCAN single point with independent-particle optics (14 atoms, 288 k-points, 144-point k-mesh for the optics, 194 bands, k·p interpolation between the k-points): 55 s on 16 vCPUs (AMD EPYC)."]}}